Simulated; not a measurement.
{"formula": "Cu3VS4", "space_group": "P-43m", "property": "relaxed structure and ground state", "method": {"name": "r²SCAN+D3", "program": "dft", "in_general": "The crystal is relaxed with density functional theory in a plane-wave PAW code, using r²SCAN+D3, with spin. That is r²SCAN, a meta-GGA functional, with the D3(BJ) correction for dispersion forces. DFT starts from a learned potential's guess (PET-MAD or PET-OMat) where that lies near the starting structure, and from the starting structure too where the guess goes far. A few collinear magnetic orders are tried wherever a moment survives, and the relaxation keeps the starting symmetry unless such an order lowers it. All this is at 0 K, for perfectly ordered crystals, without zero-point energy, spin–orbit coupling or a Hubbard U. D3 adds an attraction between pairs of atoms, whose strength goes by their elements and their numbers of neighbours. It is used with Becke–Johnson damping and without its three-body term. D4 has one, but its pair terms differ too, since they depend on charges and have other fitted numbers. In the binding between layers, chains or molecules, that difference outweighed the triples in about half of 38 crystals that we compared. For some elements the pairs' strength can change abruptly with the number of neighbours, which put steps of up to 75 meV per atom in the energies of their measured crystals as we scaled the cells. Such steps turned up with Cr, Mn, Fe, Co, Ni, Ge, Mo, Tc, Ru, Pd, In, Sn, W, Re, Tl and Pb, though seldom with some of them."}, "structure": {"cell": {"a": 5.325}, "sites": [["Cu", "3c", 0, 0.5, 0.5], ["V", "1b", 0.5, 0.5, 0.5], ["S", "4e", 0.2609, 0.2609, 0.2609]], "relaxed_in": "r²SCAN+D3", "starting_structure": "a measured one from the Crystallography Open Database", "before_relaxation": {"space_group": "P-43m", "cell": {"a": 5.391}, "sites": [["Cu", "3c", 0, 0.5, 0.5], ["V", "1b", 0.5, 0.5, 0.5], ["S", "4e", 0.2628, 0.2628, 0.2628]]}}, "values": {"volume_Å3_per_atom": 18.87, "density_g_per_cm3": 4.07, "formation_energy_eV_per_atom": -0.678, "band_gap_eV": 1.21, "least_direct_gap_eV": 1.56, "magnetic_order": "none"}, "measured": ["Measured at an unlisted temperature: a = 5.391 Å (Trojer, American Mineralogist 51, 890, 1966; COD 9000142). The relaxed volume is 3.6% smaller. In the measured cell, the relaxed fractional coordinates put every atom within 0.02 Å of its measured place."], "notes_on_the_results": {"notes": ["Relaxed Cu₃VS₄: space group P-43m, 8 atoms in the primitive cell, 18.87 Å³ per atom, 4.07 g/cm³", "Neighbours: Cu has 4 S at 2.27 Å and 2 V at 2.66 Å [CuS₄ tetrahedron, angles 105 to 112°]. V has 4 S at 2.21 Å and 6 Cu at 2.66 Å [VS₄ tetrahedron]. S has 1 V at 2.21 Å and 3 Cu at 2.27 Å. The shortest Cu–Cu distance is 3.77 Å.", "Formation energy: −0.678 eV per atom, from fcc Cu (space group Fm-3m), bcc V (space group Im-3m) and orthorhombic S₈ (space group Fddd).", "Magnetism: no moments survive from a start with parallel spins.", "Band gap (r²SCAN+D3): 1.21 eV, indirect, from R to X. The least direct gap is 1.56 eV, at a point near k = (0.5, 0.5, 0.2). Here k is in the reciprocal axes of the conventional cell."]}, "run_times": {"this_calculation": ["r²SCAN+D3 single point, 2 runs (8 atoms): 4 s (256 k-points) and 9 s (54 k-points, spin-polarised) on 4 vCPUs (AMD EPYC).", "r²SCAN+D3 relaxation (8 atoms, 54 k-points, 4 steps): 9 s on 4 vCPUs (AMD EPYC).", "r²SCAN+D3 single point with band energies, 3 runs (8 atoms, 54 k-points): from 4 s (bands at 7 k-points) to 12 s (bands at 36 k-points) on 4 vCPUs, summing to 22 s.", "s-dftd3, D3 dispersion energies at several volumes (8 atoms): 1 s on 4 vCPUs (AMD EPYC).", "Together these used 3.0 vCPU-minutes."]}}